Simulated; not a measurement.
{"formula": "AgInMo2O8", "space_group": "P-3m1", "property": "band gap", "method": {"name": "HSE06, without phonons or spin–orbit coupling, but for the values that name the coupling", "program": "dft"}, "caution": "The crystal's structure or ground state is in some doubt; see the notes after the results.", "structure": {"cell": {"a": 5.83, "c": 6.509}, "sites": [["Ag", "1a", 0, 0, 0], ["In", "1b", 0, 0, 0.5], ["Mo", "2d", "1/3", "2/3", 0.21], ["O", "2d", "1/3", "2/3", 0.9472], ["O", "6i", 0.1653, 0.8347, 0.2959]], "relaxed_in": "r²SCAN", "starting_structure": "a calculated one from the Alexandria database"}, "values": {"band_gap_eV": 4.7, "gap_type": "indirect", "valence_top_at": "Γ", "conduction_bottom_at": "L", "least_direct_gap_eV": 4.76, "least_direct_gap_at": "M", "band_gap_with_spin_orbit_eV": 4.63}, "measured": ["Measured on AgIn(MoO4)2 (phase not stated): optical gap 2.25 eV (powder, nanostructure, hydrothermal nanosheets, from absorption edge, UV-vis diffuse reflectance).", "Measured on AgIn(MoO4)2 (phase not stated): optical gap 2.25 eV (powder, nanostructure, hydrothermal nanosheets, UV-vis diffuse reflectance)."], "ground_state": {"method": "r²SCAN", "program": "dft", "energy_above_hull_meV_per_atom": 27, "band_gap_eV": 3.43, "magnetic_order": "none"}, "notes_on_the_results": {"notes": ["The gap with spin–orbit coupling is HSE06's, less the 0.07 eV that the coupling takes from the gap in r²SCAN on this structure.", "The remaining notes are on the crystal's structure and ground state.", "Another structure of this formula, one from the Materials Project in space group C2, lies 7 meV per atom below the crystal."], "on_the_method": {"known_error": "In our tests on 35 oxides of early transition metals to which it gave over 4 eV, HSE06's gap was always wider than the measured one, mostly an edge of absorption, by 1.0 eV on average."}}, "run_times": {"this_property": ["HSE06 single point with band energies (12 atoms, 36 k-points, bands at 3 k-points): 16 s on 16 vCPUs (AMD EPYC).", "r²SCAN+SOC single point with band energies (12 atoms, 4×4×4 k-mesh, with a search for the band edges over many further k-points): 9 s on 16 vCPUs (AMD EPYC).", "Together these used 6.7 vCPU-minutes.", "Of these, the runs added for a study of the band edges with spin–orbit coupling (methods run: r²SCAN+SOC) used 2.4 vCPU-minutes.", "A calculation may also rest on runs that weren't added for it."]}}